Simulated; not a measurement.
{"formula": "CeAc4N5", "space_group": "I4", "property": "magnetic ground state among collinear orders", "method": {"name": "r²SCAN", "program": "dft", "known_error": "On compounds of Ce, Yb and the actinides in our tests, it told rightly whether a magnet has a net moment or is an antiferromagnet in 29 of 41, and gave moments to 30 of 43 that have no magnetic order."}, "notes": ["The moments are spins alone, and a site's is that within a sphere whose radius is about 0.4 of its atom's shortest bond.", "The values with spin–orbit coupling rest on a further run, with no atom moved and the spins started along c. All the others leave it out. A small change in Ce's spin doesn't show that the coupling matters little.", "r²SCAN leaves the 4f electron of trivalent Ce at the Fermi level, which can make an insulator a metal. A partly filled 4f shell has several states in r²SCAN, and a calculation can end in one that is up to 0.1 eV per atom above the lowest.", "r²SCAN can give a metal moments that are too large, or that the real one lacks, and can choose the wrong order.", "The moment on Ce is the spin alone, without the orbital moment, which opposes the spin and is usually larger."], "caution": "Some of these results are doubtful; see the notes after them.", "structure": {"cell": {"a": 8.446, "c": 5.719}, "sites": [["Ce", "2a", 0, 0, 0], ["Ac", "8c", 0.1034, 0.2983, 0.507], ["N", "2a", 0, 0, 0.5993], ["N", "8c", 0.0935, 0.2876, 0.0545]], "relaxed_in": "r²SCAN", "starting_structure": "a calculated one from the Alexandria database"}, "values": {"magnetic_order": "antiferromagnetic", "kind_of_order_is_decided_in_this_method": false, "net_moment_μB_per_formula_unit": 0.0, "site_moments_μB": {"Ce": [0.68, -0.68]}, "with_spin_orbit": {"sizes_of_spin_moments_μB": {"Ce": 0.66}}, "without_it_on_the_same_k_points": {"sizes_of_spin_moments_μB": {"Ce": 0.68}}, "list_of_orders": [{"order": "the ground state's order (spins opposed in none of the Ce–Ce pairs at 5.72 Å and half at 6.62 Å)", "energy_meV_per_magnetic_atom": -1.0}, {"order": "spins opposed in none of the Ce–Ce pairs at 5.72 Å and all at 6.62 Å", "energy_meV_per_magnetic_atom": -0.9}, {"order": "spins opposed in all of the Ce–Ce pairs at 5.72 Å and half at 6.62 Å", "energy_meV_per_magnetic_atom": -0.5}, {"order": "parallel spins", "energy_meV_per_magnetic_atom": 0}]}, "ground_state": {"method": "r²SCAN", "program": "dft", "energy_above_hull_meV_per_atom": 10}, "notes_on_the_results": {"notes": ["By their coarse meshes of k-points, the list's energies can be several meV off.", "The magnetic order is undecided, since the lowest states are too close to rank with confidence. One of them has a net moment of 0.8 μB per formula unit, and the values are for another. Spins are parallel out to 5.72 Å, and opposed in half of the Ce–Ce pairs at 6.62 Å and in all at 8.45 Å. The spins form alternating (110) layers, 6.0 Å apart.", "This is the lowest state found from seven collinear starts. The list's distances and energies, per Ce, are from rougher runs with fewer k-points, on the structure relaxed from parallel spins. With the full k-points, and relaxed only where that promised a gain, this state lies 1.0 meV per Ce below parallel spins. Relaxing this order promised next to no gain, so its structure is the one to which the parallel start relaxed. The list leaves out the state without moments, which lies at +207."]}}